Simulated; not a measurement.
{"formula": "Na2Li3TlBr6", "space_group": "C2/m", "property": "band gap", "method": {"name": "HSE06, without phonons or spin–orbit coupling, but for the values that name the coupling", "program": "dft", "known_error": "In our tests on ten halides of Tl or Pb, HSE06 without spin–orbit coupling missed the measured gap by 0.3 eV on average, either way."}, "notes": ["HSE06's band edges were sought on its k-mesh, at points where the ground state's bands lie at or near their edges, and where its own levels pointed to a narrower gap. So a place that symmetry doesn't fix is usually taken from those bands, and is only rough.", "The change that spin–orbit coupling makes to the gap is from HSE06 made self-consistent with it.", "In our tests on five halides of Tl or Pb, HSE06's gap with the coupling was 0.4 to 1.0 eV narrower than the measured one.", "Coordinates of k are in the reciprocal axes of the conventional cell."], "values": {"band_gap_eV": 3.64, "gap_type": "indirect", "valence_top_at": "near k = (0.92, 0.13, −0.5)", "conduction_bottom_at": "zone-boundary point k = (0.5, 0.5, 0)", "least_direct_gap_eV": 4.44, "least_direct_gap_at": "zone-boundary point k = (0.5, 0.5, 0)", "band_gap_with_spin_orbit_eV": 3.43, "least_direct_gap_with_spin_orbit_eV": 4.23}, "structure": {"cell": {"a": 18.086, "b": 4.047, "c": 8.422, "beta": 105.13}, "sites": [["Na", "4i", 0.333, 0, 0.1667], ["Li", "2a", 0, 0, 0], ["Li", "4i", 0.3318, 0, 0.6805], ["Tl", "2c", 0, 0, 0.5], ["Br", "4i", 0.1639, 0, 0.0886], ["Br", "4i", 0.18, 0, 0.5806], ["Br", "4i", 0.4927, 0, 0.7856]], "relaxed_in": "r²SCAN+rVV10", "starting_structure": "a calculated one from the Alexandria database"}, "ground_state": {"method": "r²SCAN+rVV10", "program": "dft", "energy_above_hull_meV_per_atom": 45, "band_gap_eV": 3.2, "band_gap_with_spin_orbit_eV": 2.99, "magnetic_order": "none"}, "run_times": {"this_property": ["HSE06 single point with band energies, 2 runs (12 atoms): 14 s (15 k-points, bands at 3 k-points) and 20 s (30 k-points, bands at 5 k-points) on 16 vCPUs (Intel Xeon).", "HSE06+SOC single point with band energies (12 atoms, 15 k-points, bands at 3 k-points): 40 s on 16 vCPUs (Intel Xeon).", "Together these used 20 vCPU-minutes."]}}